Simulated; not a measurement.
{"formula": "Sc3AgAu", "space_group": "Cmcm", "property": "orbital make-up of the electronic states", "method": {"name": "r²SCAN, with Löwdin's projections of the states", "program": "our DFT code", "known_error": "In our tests on 61 crystals, our DFT code and VASP agreed within 0.05 eV on a centre and 1 point on a share nine times in ten, but another choice of orbitals often changes a share by 10 to 60% of itself, and typically moves a centre by 0.1 eV, or by 0.3 for an early metal's d and 0.7 for a metal's p."}, "notes": ["Our DFT code projects the states on free atoms' orbitals, made orthogonal by Löwdin's method, and our own script averages over energy, so counts and shares are approximate.", "A shell's centre is the mean energy of the middle 80% of its filled states, over all its element's atoms, and its marks are the means around their 10% and 90% points. Its count includes its share of the bonds, so a formally empty shell has one too.", "Energies are from the Fermi level, and states are counted down to −12 eV, or −17 for Sc 3d. A shell may have gaps between its marks, so its centre is a mean and needn't be a level. Weight in a distant band can pull a mark far out, and the centre too.", "Densities of states are of both spins, and are converged to about 5%, except beside narrow peaks and in dips. Those at the Fermi level are averaged over about 0.1 eV, so beside a steep edge they take in its tail.", "The rest of the states lies in shells that aren't named, such as most elements' outer s, or in no orbital, as between the atoms. Most metals' empty p shells aren't projected on, so their neighbours' counts and shares take in part of that weight.", "The d shell of Sc is wide enough to take in part of the neighbours' states, so its weight in the filled states and at the Fermi level can be too high.", "These states are calculated without spin–orbit coupling, which would split Au 5d.", "The remaining notes are on the crystal's structure and ground state.", "r²SCAN can give a metal moments that are too large, or that the real one lacks, and can choose the wrong order."], "values": {"filled_shells": {"Sc 3d": {"electrons_per_atom": 1.9, "centre_eV": -1.57, "lower_mark_eV": -5.2, "upper_mark_eV": -0.2}, "Ag 4d": {"electrons_per_atom": 9.7, "centre_eV": -5.38, "lower_mark_eV": -5.9, "upper_mark_eV": -4.6}, "Au 5d": {"electrons_per_atom": 9.6, "centre_eV": -5.15, "lower_mark_eV": -5.8, "upper_mark_eV": -4.4}}, "states_at_the_fermi_level_per_eV_per_atom": 0.73, "mean_states_per_eV_per_atom_in_ranges_from_the_fermi_level": {"−1.5 to 0 eV": 0.72, "−0.3 to 0 eV": 0.77, "0 to 0.3 eV": 0.63, "0 to 1.5 eV": 1.13}, "shares_at_the_fermi_level_percent": {"Sc 3d": 67, "Au 5d": 2, "Ag 4d": 2, "the rest": 29}, "states_at_the_fermi_level_per_eV_per_atom_of_its_element": {"Sc 3d": 0.82, "Ag 4d": 0.073, "Au 5d": 0.083}}, "structure": {"cell": {"a": 4.774, "b": 18.134, "c": 4.775}, "sites": [["Sc", "4c", 0, 0.0615, 0.25], ["Sc", "4c", 0, 0.25, 0.25], ["Sc", "4c", 0, 0.4388, 0.25], ["Ag", "4c", 0, 0.6515, 0.25], ["Au", "4c", 0, 0.8445, 0.25]], "relaxed_in": "r²SCAN", "starting_structure": "a calculated one from the Alexandria database"}, "ground_state": {"method": "r²SCAN", "program": "our DFT code", "energy_above_hull_meV_per_atom": 80, "magnetic_order": "antiferromagnetic"}, "notes_on_the_results": {"notes": ["Within 1.5 eV of the Fermi level the density of states, per eV and atom and averaged over about 0.1 eV, is highest (1.70) at +0.70 eV. Within 1.5 eV of the Fermi level it is lowest (0.33) at the lower end of that range."]}, "run_times": {"this_property": ["Our DFT code, r²SCAN single point with density of states (20 atoms, 192 k-points, 784-point k-mesh for the density of states, spin-polarised): 8.4 min on 16 vCPUs (Intel Xeon)."]}}